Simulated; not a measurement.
{"formula": "BaLaScO4", "space_group": "I4mm", "property": "spin–orbit splittings at the band edges", "method": {"name": "r²SCAN with spin–orbit coupling", "program": "dft", "known_error": "In our tests on 11 semiconductors with no atom heavier than tellurium, r²SCAN's split-off energies were typically 5% under the measured ones (in Carrier and Wei, arXiv:cond-mat/0403409), while its gaps are usually too narrow, and its spin splittings have had only one test against measurement (Sakano et al., arXiv:1205.3005)."}, "notes": ["The bands, and so the gap, were made self-consistent with spin–orbit coupling, with no atom moved.", "Coordinates of k are in the reciprocal axes of the conventional cell.", "The remaining notes are on the crystal's structure and ground state.", "The gap in r²SCAN is typically 20 to 30% too narrow, by our tests."], "structure": {"cell": {"a": 4.08, "c": 12.904}, "sites": [["Ba", "2a", 0, 0, 0], ["La", "2a", 0, 0, 0.2857], ["Sc", "2a", 0, 0, 0.6454], ["O", "2a", 0, 0, 0.4697], ["O", "2a", 0, 0, 0.8097], ["O", "4b", 0, 0.5, 0.1585]], "relaxed_in": "r²SCAN", "starting_structure": "a calculated one from the Alexandria database"}, "values": {"r²SCAN_gap_without_the_coupling_eV": 3.38, "r²SCAN_gap_with_the_coupling_eV": 3.38, "valence_top_at": "near k = (0.24, 0.01, 0.02)", "conduction_bottom_at": "zone-boundary point k = (0, 0, 1)", "valence_spin_splitting_meV": 9, "conduction_spin_splitting_meV": 0, "conduction_spin_splitting_coefficient_α_eV_Å": "under 0.05"}, "ground_state": {"method": "r²SCAN", "program": "dft", "energy_above_hull_meV_per_atom": 47, "magnetic_order": "none"}, "notes_on_the_results": {"notes": ["Without the coupling, neither edge is a threefold level that lies clear of the other bands, so no split-off energy is given.", "Spins at the valence edge: the band's two branches lie 8.5 meV apart. The edge is a valley away from the k-points at which time reversal makes them meet, so it has no linear coefficient. Of such points the band comes nearest to the edge at Γ, 78 meV lower, near which its branches part by 2αk, with α of 0.06 eV Å across [0 0 1] and next to nothing along it.", "Spins at the conduction edge: the band's two branches lie within 1 meV of each other. Near the zone-boundary point k = (0, 0, 1) they have no splitting that is linear in k, or one with a coefficient under 0.05 eV Å. The fit gives about 0.019, which is too small to be resolved here."]}, "run_times": {"this_property": ["r²SCAN+SOC single point with band energies (7 atoms, 100 k-points, with a search for the band edges over many further k-points): 14 s on 16 vCPUs (AMD EPYC)."]}}